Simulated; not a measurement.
{"formula": "KGdW2O8", "space_group": "C2/c", "property": "electric field gradients and quadrupole couplings", "method": {"name": "r²SCAN", "program": "dft", "known_error": "In our tests on 74 crystals, none a known magnet or with a U, 83 quadrupole couplings lay typically 10% from the measured ones, but small ones can be far off, and in four salts with nearly degenerate d orbitals Fe's Mössbauer splittings were mostly 1.6 to 3 times too large."}, "notes": ["The gradients are for atoms at rest. Vzz is the tensor's principal value of largest size. A coupling is the size of eQVzz/h, for the isotope's tabulated quadrupole moment Q (Stone, IAEA, INDC(NDS)-0833, 2021). A site's number counts its element's sites in the structure's order.", "Spin–orbit coupling is left out, which can move the gradients at and beside Gd and W. In our tests it moved some heavy elements' by next to nothing, and Bi's in Bi₂Se₃ by over half.", "The gradient at Gd is less sure than the known error says: in our tests on three metals, Gd's was 0.4 to 1.6 times the measured one.", "We haven't compared a gradient at W with measurement, so the known error doesn't cover it.", "The gradients are those of the magnetic state, whose order, uneven filling of the orbitals or slight distortion can give a site a gradient or an asymmetry that the structure's symmetry forbids. Where it makes a site's atoms differ, the largest is given. An NQR line leaves out the hyperfine field of that order, which would split it.", "The remaining notes are on the crystal's structure and ground state.", "A real form can lie above another if it is made at high pressure or temperature. DFT can also misrank two forms, as r²SCAN puts rutile above anatase, and hcp Co above bcc.", "In a wide-gap oxide of Ti, V, Nb, Ta, Mo or W, the gap in r²SCAN is typically 0 to 15% below the measured edge of absorption, by our tests.", "r²SCAN can choose the wrong magnetic order, or give one to a crystal that really has none."], "caution": "Some of these results are doubtful; see the notes after them.", "structure": {"cell": {"a": 8.372, "b": 10.141, "c": 7.587, "beta": 90.9}, "sites": [["K", "4e", 0, 0.1828, 0.25], ["Gd", "4e", 0, 0.7528, 0.25], ["W", "8f", 0.1929, 0.5004, 0.4828], ["O", "8f", -0.0043, 0.3801, 0.0195], ["O", "8f", 0.1764, 0.1238, 0.9266], ["O", "8f", 0.1728, 0.1299, 0.5662], ["O", "8f", 0.1825, 0.4351, 0.7522]], "relaxed_in": "r²SCAN", "starting_structure": "a calculated one from the Materials Project"}, "values": {"sites": {"K": {"Vzz_1e21_V_per_m2": -2.12, "asymmetry": 0.34, "Vzz_axis": "at 49° to its shortest bond (to O)", "isotope": "39K", "quadrupole_coupling_size_MHz": 3.09, "highest_NQR_line_MHz": 1.57}, "Gd": {"Vzz_1e21_V_per_m2": -5.92, "asymmetry": 0.55, "isotope": "155Gd", "quadrupole_coupling_size_MHz": 182, "highest_NQR_line_MHz": 95.4}, "W": {"Vzz_1e21_V_per_m2": 32.0, "asymmetry": 0.46}, "O1": {"Vzz_1e21_V_per_m2": 2.07, "asymmetry": 0.8, "isotope": "17O", "quadrupole_coupling_size_MHz": 1.28, "highest_NQR_line_MHz": 0.351}, "O2": {"Vzz_1e21_V_per_m2": 2.29, "asymmetry": 0.97, "isotope": "17O", "quadrupole_coupling_size_MHz": 1.42, "highest_NQR_line_MHz": 0.376}, "O3": {"Vzz_1e21_V_per_m2": 2.5, "asymmetry": 0.52, "isotope": "17O", "quadrupole_coupling_size_MHz": 1.55, "highest_NQR_line_MHz": 0.444}, "O4": {"Vzz_1e21_V_per_m2": 4.3, "asymmetry": 0.35, "isotope": "17O", "quadrupole_coupling_size_MHz": 2.66, "highest_NQR_line_MHz": 0.781}}}, "ground_state": {"method": "r²SCAN", "program": "dft", "energy_above_hull_meV_per_atom": 6, "magnetic_order": "ferromagnetic", "kind_of_order_is_decided_in_this_method": false}, "notes_on_the_results": {"notes": ["Where the asymmetry is near 1, Vzz's sign and axis say little.", "The remaining notes are on the crystal's structure and ground state.", "The crystal lies 6 meV per atom above another structure of this formula, one built by analogy with a form of KSmW₂O₈, in space group C2/m.", "The magnetic order is undecided, since the lowest states are too close to rank with confidence."]}, "run_times": {"this_property": ["r²SCAN single point with electric field gradients (24 atoms, 128 k-points, spin-polarised): 73 s on 16 vCPUs (AMD EPYC)."]}}